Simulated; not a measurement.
{"material": "amorphous SiO₂/largely crystalline HfO₂ with an oxide layer of 75% Zr and 25% Ce", "family": "dipole layers between amorphous silica and largely crystalline hafnia", "design": {"dopant": "Ce", "codopant": "Zr", "share": 75}, "added_cations_1e14_per_cm2": {"Ce": 1.81, "Zr": 5.44}, "method": "Learned potentials made this structure. NEP89 quenched the two films, and PET-MAD relaxed them, and then, with every mass set to 25 u, melted the middle of the stack at 5000 K, held it at 3200 K for 4.5 ps, cooled it to 1400 K in 9 ps and then to 100 K, and relaxed it. r²SCAN at 500 eV (PAW, Γ point, dipole correction) then relaxed it for up to 12 steps, towards 0.12 eV/Å. Atoms tagged 0 stayed where the potentials put them, and those tagged 2 moved as one body. The undoped stacks' and crystalline oxides' values were calculated beforehand in the DFT code, with the same PAW files. A threshold shift is the vacuum step of a blank, which is the same stack with a layer of HfO₂, less this stack's.", "check_against_measurements": "This method missed its check: for six elements, differences between mean shifts were 0.32 V off, where 0.25 was allowed and predicting no change gives 0.44. That supports a large change's direction, and not its size. The other quantities are unchecked. No measured shift was compared for Ce. No measured shift was compared for Zr.", "limits": "There is no silicon channel, gate metal or fixed charge, and the layer was put at the interface by hand. The potentials have no explicit long-range electrostatics. PET-MAD's energies favour large dipoles more than r²SCAN's do, so it probably exaggerates differences between layers. The slab's free faces can set its gap. The melt's height is fixed by an assumed volume for each oxide, which the added thickness mostly repeats.", "note": "This is one small glass. Its step scatters from glass to glass by 0.6 to 1.2 V, depending on the layer, so only the mean of many is a prediction. A state's shares are as the DFT code divides it among the atoms, and another division would give other shares.", "zero_of_the_shifts": "The blank only adds HfO₂ to HfO₂, which should shift nothing, yet its vacuum step lies 0.26 ± 0.05 V from that of the stack with no layer, for an unknown cause. So the zero of these shifts is unsure by about that much, and those from the blank were mostly more negative than the measured ones.", "threshold_shift_of_all_cells_V": {"mean": -0.289, "standard_error": 0.06, "cells": 124, "mean_from_the_stack_with_no_layer": -0.02}, "r2SCAN": {"vacuum_step_hafnia_less_silica_eV": -1.832, "slab_gap_eV": 1.687, "highest_filled_state_shares": {"O": 0.95, "Si": 0.0, "Hf": 0.04, "Zr": 0.0, "Ce": 0.0}, "lowest_empty_state_shares": {"O": 0.05, "Si": 0.0, "Hf": 0.0, "Zr": 0.0, "Ce": 0.95}, "threshold_shift_V": -0.009, "largest_force_left_eV_per_angstrom": 0.117, "dopants": {"Ce": {"effective_coordination_number": 5.16, "oxygen_bond_angstrom": 2.264, "share_of_its_oxygens_on_Si": 0.09, "share_of_its_oxygens_on_Hf": 0.55}, "Zr": {"effective_coordination_number": 4.75, "oxygen_bond_angstrom": 2.057, "share_of_its_oxygens_on_Si": 0.44, "share_of_its_oxygens_on_Hf": 0.36}}, "Si_O_Si_bridges": 43, "oxygens_on_one_Si": 10, "O_O_bonds": 0}, "structure_from_the_learned_potentials": {"cell_angstrom": [10.5, 10.5, 30.0], "elements": "O Si O Si O O Si Si O Si O Si O O O O Si O O O O Si Si O O O Si O O O O O Si O O O O Si O O O O Si O O Si Si Si O O O Si O O Si O O O O O O Si Si O O O O O Si Si Si Si O Hf O O Hf O O O Hf Hf O O O Hf O Hf O Hf O O Hf O O O O Hf O O O O O Hf Hf O O Hf Hf O O Hf Hf O Hf O O Hf O O O O O O O O Hf O Hf O Hf O O O O O O Hf O O O Hf Hf Hf O O O O O Zr O O O O Zr O O O O O O Zr Zr Ce Zr O Ce Zr", "tags": "001110000111110001010111100110010101011101101011111100110110000000000011112222222112121111212222121111112121222222222121111222211122121211112111111111111111111111111111", "positions_angstrom": [[10.264, 2.8, 5.747], [2.263, 7.018, 7.292], [6.661, 6.946, 12.387], [7.902, 10.491, 14.448], [4.436, 7.318, 10.738], [3.798, 2.827, 8.536], [10.419, 5.594, 7.787], [8.931, 3.667, 6.256], [3.517, 6.931, 6.288], [5.47, 7.903, 11.849], [6.076, 3.164, 9.861], [4.458, 3.159, 10.018], [7.203, 2.722, 12.26], [7.108, 0.857, 10.45], [2.628, 7.058, 8.872], [5.298, 7.05, 8.112], [6.586, 6.3, 8.705], [7.604, 1.564, 14.836], [7.691, 7.498, 8.77], [8.412, 5.063, 12.509], [1.378, 5.684, 7.108], [10.062, 0.415, 12.547], [3.158, 1.345, 12.156], [8.828, 2.701, 10.161], [10.419, 10.301, 11.11], [4.754, 1.205, 6.595], [3.985, 2.627, 6.932], [8.542, 9.452, 9.536], [10.109, 2.113, 12.662], [5.816, 10.239, 8.566], [1.142, 0.468, 6.377], [3.961, 0.31, 13.051], [9.658, 3.0, 8.817], [2.18, 0.871, 10.942], [2.437, 2.69, 6.384], [1.38, 4.06, 11.897], [10.167, 6.987, 8.564], [7.777, 6.164, 11.515], [3.725, 4.509, 10.574], [6.61, 9.566, 14.429], [7.506, 3.908, 5.47], [2.201, 8.835, 10.806], [6.933, 9.926, 9.792], [3.308, 9.922, 7.687], [8.578, 10.493, 12.964], [5.055, 7.336, 6.525], [1.347, 10.119, 10.368], [9.038, 7.841, 9.488], [6.863, 5.686, 10.209], [9.162, 6.159, 18.895], [8.986, 7.15, 10.962], [2.74, 4.972, 11.797], [1.452, 8.335, 6.784], [1.031, 9.946, 8.784], [2.863, 7.423, 10.415], [4.223, 2.174, 11.282], [5.306, 8.948, 6.302], [2.104, 6.382, 11.374], [6.223, 9.052, 10.965], [5.923, 6.235, 5.66], [10.247, 4.506, 8.969], [1.723, 9.815, 7.362], [6.281, 4.722, 6.231], [6.855, 5.044, 7.72], [4.933, 3.802, 6.303], [8.547, 2.899, 7.639], [9.44, 5.187, 6.566], [0.447, 2.175, 8.232], [0.943, 2.064, 6.663], [4.836, 10.209, 7.26], [0.918, 3.069, 13.066], [7.282, 2.414, 10.682], [2.421, 3.827, 19.561], [2.378, 8.067, 16.911], [0.676, 6.381, 24.467], [0.671, 8.822, 24.528], [9.426, 2.435, 24.106], [2.422, 6.43, 22.508], [4.172, 6.38, 24.465], [2.423, 1.182, 22.524], [2.422, 7.676, 24.097], [6.13, 4.24, 19.9], [4.565, 2.874, 17.32], [9.422, 9.155, 22.715], [3.342, 9.252, 18.286], [5.925, 2.434, 24.106], [7.268, 8.368, 17.225], [5.841, 0.555, 20.27], [1.146, 7.778, 20.392], [2.418, 6.013, 20.162], [5.92, 6.434, 22.508], [2.638, 4.369, 16.088], [0.675, 5.017, 22.99], [2.423, 3.9, 22.709], [7.674, 8.823, 24.53], [0.673, 3.579, 24.525], [7.681, 7.608, 20.92], [9.423, 7.678, 24.099], [4.411, 5.208, 20.822], [6.062, 6.072, 18.912], [9.122, 0.684, 18.19], [1.868, 6.679, 15.473], [4.007, 10.457, 20.954], [9.519, 4.242, 19.338], [4.173, 10.269, 23.006], [0.895, 0.038, 20.864], [9.426, 6.43, 22.511], [9.04, 9.318, 17.511], [7.674, 10.27, 23.009], [5.925, 3.905, 22.711], [7.674, 1.137, 24.483], [2.424, 2.432, 24.106], [0.673, 10.269, 23.007], [9.427, 3.9, 22.707], [7.676, 5.017, 22.988], [0.676, 1.135, 24.483], [4.171, 8.821, 24.527], [9.51, 0.505, 20.129], [4.174, 1.135, 24.482], [0.274, 4.104, 17.71], [3.711, 7.679, 20.563], [0.537, 9.041, 17.048], [10.394, 2.455, 20.147], [5.924, 9.159, 22.719], [7.677, 3.58, 24.521], [5.924, 1.186, 22.524], [5.922, 7.677, 24.097], [4.571, 8.096, 13.185], [9.578, 7.234, 20.502], [7.683, 4.035, 15.454], [4.173, 5.016, 22.99], [2.422, 9.155, 22.716], [7.706, 0.183, 20.909], [9.424, 1.181, 22.525], [2.558, 9.589, 15.408], [7.671, 6.382, 24.461], [6.356, 0.567, 18.294], [1.863, 2.166, 20.58], [0.433, 5.256, 20.741], [5.414, 2.446, 20.034], [4.172, 3.578, 24.522], [5.433, 9.276, 17.538], [2.556, 9.258, 20.127], [5.788, 7.279, 20.497], [0.163, 3.861, 14.312], [2.405, 1.279, 19.01], [7.817, 4.597, 20.858], [1.462, 1.741, 16.374], [3.485, 5.073, 13.245], [8.35, 3.439, 13.694], [9.098, 10.076, 15.548], [4.356, 7.953, 16.165], [9.41, 6.2, 16.117], [5.526, 5.498, 15.883], [0.548, 5.115, 15.984], [9.487, 9.036, 19.485], [0.629, 10.454, 13.636], [5.091, 0.234, 16.182], [2.36, 6.537, 18.261], [2.243, 2.164, 13.277], [7.597, 3.796, 18.368], [0.869, 0.068, 15.592], [4.524, 9.611, 14.498], [7.398, 5.843, 16.857], [3.759, 5.757, 15.101], [5.736, 9.038, 19.543], [6.399, 2.156, 16.769], [2.565, 2.9, 17.598]]}, "structure_after_r2SCAN": {"cell_angstrom": [10.5, 10.5, 30.0], "elements": "O Si O Si O O Si Si O Si O Si O O O O Si O O O O Si Si O O O Si O O O O O Si O O O O Si O O O O Si O O Si Si Si O O O Si O O Si O O O O O O Si Si O O O O O Si Si Si Si O Hf O O Hf O O O Hf Hf O O O Hf O Hf O Hf O O Hf O O O O Hf O O O O O Hf Hf O O Hf Hf O O Hf Hf O Hf O O Hf O O O O O O O O Hf O Hf O Hf O O O O O O Hf O O O Hf Hf Hf O O O O O Zr O O O O Zr O O O O O O Zr Zr Ce Zr O Ce Zr", "tags": "001110000111110001010111100110010101011101101011111100110110000000000011112222222112121111212222121111112121222222222121111222211122121211112111111111111111111111111111", "positions_angstrom": [[10.264, 2.8, 5.747], [2.263, 7.018, 7.292], [6.721, 6.924, 12.387], [8.016, 10.443, 14.295], [4.506, 7.277, 10.72], [3.798, 2.827, 8.536], [10.419, 5.594, 7.787], [8.931, 3.667, 6.256], [3.517, 6.931, 6.288], [5.529, 7.87, 11.83], [6.143, 3.177, 9.748], [4.534, 3.231, 9.934], [7.202, 2.754, 12.195], [7.084, 0.852, 10.451], [2.628, 7.058, 8.872], [5.298, 7.05, 8.112], [6.586, 6.3, 8.705], [7.754, 1.526, 14.633], [7.691, 7.498, 8.77], [8.521, 5.063, 12.425], [1.378, 5.684, 7.108], [10.182, 0.384, 12.49], [3.267, 1.374, 12.01], [8.847, 2.671, 10.156], [10.569, 10.198, 11.105], [4.754, 1.205, 6.595], [3.985, 2.627, 6.932], [8.555, 9.47, 9.511], [10.224, 2.085, 12.491], [5.816, 10.239, 8.566], [1.142, 0.468, 6.377], [4.092, 0.274, 12.808], [9.658, 3.0, 8.817], [2.275, 0.94, 10.794], [2.437, 2.69, 6.384], [1.538, 3.998, 11.682], [10.167, 6.987, 8.564], [7.835, 6.174, 11.477], [3.821, 4.622, 10.376], [6.702, 9.544, 14.32], [7.506, 3.908, 5.47], [2.409, 8.907, 10.761], [6.945, 9.923, 9.779], [3.308, 9.922, 7.687], [8.686, 10.427, 12.82], [5.055, 7.336, 6.525], [1.471, 10.128, 10.322], [9.048, 7.862, 9.461], [6.897, 5.682, 10.202], [9.703, 6.221, 18.576], [9.016, 7.187, 10.942], [2.839, 4.997, 11.624], [1.452, 8.335, 6.784], [1.031, 9.946, 8.784], [2.936, 7.44, 10.389], [4.305, 2.307, 11.238], [5.306, 8.948, 6.302], [2.133, 6.415, 11.33], [6.261, 9.037, 10.966], [5.923, 6.235, 5.66], [10.247, 4.506, 8.969], [1.723, 9.815, 7.362], [6.281, 4.722, 6.231], [6.855, 5.044, 7.72], [4.933, 3.802, 6.303], [8.547, 2.899, 7.639], [9.44, 5.187, 6.566], [0.447, 2.175, 8.232], [0.943, 2.064, 6.663], [4.836, 10.209, 7.26], [1.056, 3.034, 12.867], [7.29, 2.409, 10.624], [2.948, 3.918, 19.23], [2.551, 8.137, 16.684], [1.221, 6.419, 24.104], [1.216, 8.861, 24.165], [9.971, 2.473, 23.742], [2.967, 6.468, 22.145], [4.717, 6.418, 24.102], [2.968, 1.221, 22.161], [2.967, 7.714, 23.734], [6.672, 4.194, 19.57], [4.997, 3.06, 16.924], [9.967, 9.193, 22.352], [3.707, 9.232, 18.013], [6.47, 2.473, 23.743], [7.573, 8.166, 16.893], [6.453, 0.437, 19.834], [1.638, 7.848, 20.076], [2.903, 6.022, 19.818], [6.465, 6.472, 22.144], [3.019, 4.527, 15.73], [1.22, 5.056, 22.627], [2.968, 3.939, 22.346], [8.219, 8.861, 24.167], [1.218, 3.618, 24.161], [8.161, 7.643, 20.557], [9.968, 7.717, 23.735], [4.968, 5.154, 20.484], [6.545, 5.989, 18.587], [9.864, 0.786, 17.827], [2.14, 6.818, 15.184], [4.591, 10.515, 20.588], [10.03, 4.298, 18.964], [4.718, 10.307, 22.643], [1.451, 0.1, 20.503], [9.971, 6.469, 22.148], [9.162, 9.405, 17.335], [8.219, 10.309, 22.645], [6.47, 3.943, 22.348], [8.22, 1.176, 24.12], [2.969, 2.471, 23.743], [1.218, 10.308, 22.644], [9.972, 3.939, 22.344], [8.222, 5.055, 22.624], [1.222, 1.174, 24.12], [4.716, 8.859, 24.163], [10.1, 0.604, 19.77], [4.72, 1.173, 24.118], [0.79, 4.173, 17.381], [4.237, 7.65, 20.234], [0.691, 9.013, 16.82], [10.95, 2.547, 19.818], [6.469, 9.197, 22.356], [8.222, 3.618, 24.158], [6.469, 1.225, 22.161], [6.468, 7.715, 23.734], [4.616, 8.025, 13.185], [10.084, 7.306, 20.161], [7.812, 3.914, 15.293], [4.718, 5.055, 22.626], [2.967, 9.194, 22.352], [8.266, 0.261, 20.551], [9.969, 1.22, 22.162], [2.716, 9.752, 15.306], [8.216, 6.42, 24.098], [7.246, 0.202, 17.815], [2.412, 2.236, 20.22], [0.969, 5.303, 20.415], [6.206, 2.289, 19.242], [4.718, 3.616, 24.159], [5.776, 9.163, 17.169], [3.088, 9.26, 19.88], [6.291, 7.223, 20.144], [0.346, 3.853, 14.092], [2.95, 1.414, 18.634], [8.324, 4.622, 20.523], [1.808, 1.892, 16.116], [3.666, 5.087, 13.008], [8.491, 3.398, 13.518], [9.194, 10.071, 15.399], [4.552, 8.022, 15.872], [9.715, 6.097, 15.739], [5.878, 5.74, 15.457], [0.953, 5.162, 15.621], [9.899, 9.121, 19.215], [0.72, 10.527, 13.638], [5.297, 0.276, 16.094], [2.736, 6.557, 17.952], [2.363, 2.136, 13.157], [8.155, 3.84, 18.05], [0.998, 0.21, 15.582], [4.607, 9.711, 14.368], [7.744, 5.846, 16.487], [4.108, 6.038, 14.712], [6.162, 8.987, 19.168], [6.776, 2.138, 16.623], [2.965, 3.08, 17.223]]}, "run_times": ["melt and quench of 2 cells with the learned potential PET-MAD, 64 runs (168 atoms): 2,177 to 7,781 s each on 4 vCPUs (AMD EPYC, Intel Xeon).", "r²SCAN relaxation, 128 runs (168 atoms): 385 to 3,536 s each on 16 vCPUs (AMD EPYC, Intel Xeon).", "HSE06 single point, 4 runs (168 atoms): 550 to 2,776 s each on 16 vCPUs (AMD EPYC, Intel Xeon)."]}